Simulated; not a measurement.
{"formula": "ZnAs2O4", "space_group": "P2_1/c", "property": "band gap under pressure", "method": {"name": "r²SCAN+rVV10, from cells of slightly less and more volume with the shape and atoms relaxed, at 0 K", "program": "dft", "known_error": "In our tests of r²SCAN on nine mostly stiff crystals without moments, the gap's dE/d ln V was on average 1.0 eV from the measured one and its dE/dP 7 meV per GPa, though a soft crystal's error per GPa can be many times that."}, "notes": ["Its molecules, chains or layers are only weakly bound to one another, so the modulus, and any slope per GPa, is rough.", "The remaining notes are on the crystal's structure and ground state.", "The gap in r²SCAN+rVV10 is typically 20 to 30% too narrow, by our tests."], "structure": {"cell": {"a": 4.531, "b": 4.989, "c": 17.469, "beta": 91.07}, "sites": [["Zn", "4e", 0.2452, 0.0122, 0.2487], ["As", "4e", 0.0094, 0.7267, 0.0906], ["As", "4e", 0.4926, 0.7175, 0.9068], ["O", "4e", 0.0093, 0.2346, 0.8091], ["O", "4e", 0.1097, 0.6204, 0.9117], ["O", "4e", 0.3915, 0.6295, 0.0836], ["O", "4e", 0.496, 0.2372, 0.6936]], "relaxed_in": "r²SCAN+rVV10", "starting_structure": "a measured one from the Crystallography Open Database"}, "values": {"gap_slope_with_pressure_meV_per_GPa": -33.8, "gap_slope_with_log_volume_eV": 1.32, "least_direct_gap_slope_with_log_volume_eV": 2.37, "hydrostatic_bulk_modulus_GPa": 39.2}, "ground_state": {"method": "r²SCAN+rVV10", "program": "dft", "energy_above_hull_meV_per_atom": 0, "band_gap_eV": 3.95, "magnetic_order": "none"}, "notes_on_the_results": {"notes": ["With 2% less and more volume (steps of 0.02 in ln V), and the shape and atoms relaxed, the pressure changes by +0.86 and −0.71 GPa, which is a bulk modulus of 39.2 GPa. Each 1% of volume changes a by 0.25%, b by 0.32% and c by 0.42%, and the angles too.", "The r²SCAN+rVV10 gap changes by −27 meV when squeezed and by +26 meV when stretched, so dE/d ln V is 1.32 eV and dE/dP is −33.8 meV per GPa.", "The least direct gap changes by −49 meV when squeezed and by +46 meV when stretched, so its dE/d ln V is 2.37 eV and its dE/dP is −60.5 meV per GPa.", "The remaining notes are on the crystal's structure and ground state.", "An estimate puts this formula's other structure higher. It rests on a stored DFT result in the DFT code's r²SCAN+D4, shifted by a fit to the scale of the DFT code's r²SCAN+rVV10. Only the shift depends on a structure that a learned potential relaxed."]}, "run_times": {"this_property": ["r²SCAN+rVV10 relaxation in a fixed cell, 9 runs (28 atoms, 96 k-points): from 21 s (2 steps) to 46 s (5 steps) on 16 vCPUs (AMD EPYC), summing to 5.1 min.", "r²SCAN+rVV10 single point with band energies, 3 runs (28 atoms, 24 k-points, bands at 45 k-points): 13 to 14 s each on 16 vCPUs (AMD EPYC), summing to 40 s.", "Together these used 92 vCPU-minutes."]}}